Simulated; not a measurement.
{"formula": "Ba6PSe4", "space_group": "Cmcm", "property": "relaxed structure and formation energy", "method": {"name": "r²SCAN+rVV10", "program": "dft", "known_error": "On compounds with a large volume per atom in our tests, it missed measured formation enthalpies by 0.06 eV per atom and volumes by 1.7% on average. Its competing phases and elements may have used any of our builds. Put on one zero, their energies agreed within 0.13 meV per atom in nine of ten, but about one magnetic run in fifty ended in another state."}, "notes": ["The hull is built from a list of measured and predicted phases of these elements, in the same method. Most of those were relaxed by a learned potential and then loosely by DFT, which in a few left the potential's cell as it was.", "A label such as Ba1 counts that element's sites, in the structure's order.", "The formation energy is relative to bcc Ba, black P (measured enthalpies usually start from red P or else from white P, which lies higher) and trigonal Se.", "Our list of phases has no other structure of this formula, so none was compared.", "r²SCAN+rVV10 can give a metal moments that are too large, or that the real one lacks, and can choose the wrong order."], "caution": "Some of these results are doubtful; see the notes after them.", "values": {"formation_energy_eV_per_atom": -1.98, "energy_above_hull_meV_per_atom": 50, "cohesive_energy_eV_per_atom": 4.5, "band_gap_eV": 0.0, "states_at_fermi_level_per_eV_per_atom": 0.21, "unenhanced_sommerfeld_coefficient_mJ_per_K2_per_mol_of_atoms": 0.5, "density_g_per_cm3": 4.74, "volume_Å3_per_atom": 37.29, "magnetic_order": "ferromagnetic", "kind_of_order_is_decided_in_this_method": false, "net_moment_μB_per_formula_unit": 0.94, "dimensions_of_bonding": 3, "is_polar": false, "nearest_neighbours_Å": {"Ba–Se": 3.24, "Ba–P": 3.28}, "neighbours": {"Ba1": "6 Se (2 at 3.25 and 4 at 3.29 Å) [BaSe₆ octahedron]", "Ba2": "2 Se at 3.25 Å and 2 P at 3.28 Å [BaSe₂P₂ tetrahedron, angles 90 to 125°]", "Ba3": "5 Se (2 at 3.24, 2 at 3.27 and 1 at 3.28 Å) [BaSe₅ square pyramid]", "Ba4": "3 Se (1 at 3.25 and 2 at 3.33 Å) and 2 P at 3.37 Å [BaSe₃P₂ square pyramid]", "P": "6 Ba (2 at 3.28 and 4 at 3.37 Å)", "Se1 and Se2": "6 Ba at 3.24 to 3.33 Å"}, "shortest_distances_of_other_pairs_Å": {"Ba–Ba": 3.71}, "lowest_mixture_of_other_formulas": [{"formula": "BaSe", "space_group": "Fm-3m", "share_of_atoms": 0.727, "formation_energy_eV_per_atom": -2.395, "structure_is_from": "the Materials Project"}, {"formula": "Ba5P3", "space_group": "P6_3/mcm", "share_of_atoms": 0.242, "formation_energy_eV_per_atom": -1.191, "structure_is_by_analogy": true}, {"formula": "Ba", "share_of_atoms": 0.03}], "energy_above_that_mixture_meV_per_atom": 50}, "structure": {"cell": {"a": 4.615, "b": 15.225, "c": 23.352}, "sites": [["Ba", "4a", 0, 0, 0], ["Ba", "4c", 0, 0.1875, 0.25], ["Ba", "8f", 0, 0.2759, 0.5861], ["Ba", "8f", 0, 0.4466, 0.1706], ["P", "4c", 0, 0.8404, 0.25], ["Se", "8f", 0, 0.0888, 0.1266], ["Se", "8f", 0, 0.361, 0.043]], "relaxed_in": "r²SCAN+rVV10", "before_relaxation": {"source": "a guess, made by putting other elements into a known structure and scaling its cell", "space_group": "Cmcm", "cell": {"a": 4.71, "b": 15.272, "c": 23.531}, "sites": [["Ba", "4a", 0, 0, 0], ["Ba", "4c", 0, 0.1768, 0.25], ["Ba", "8f", 0, 0.274, 0.5844], ["Ba", "8f", 0, 0.4538, 0.1644], ["P", "4c", 0, 0.841, 0.25], ["Se", "8f", 0, 0.0921, 0.1245], ["Se", "8f", 0, 0.362, 0.0419]]}}, "notes_on_the_results": {"notes": ["DFT reaches this structure both by itself and after a learned potential has taken the relaxation's first steps. No distortion of lower symmetry was looked for, except any that an order of spins or orbitals brings, so the crystal may be unstable against one.", "The states at the Fermi level are averaged over about 0.1 eV. Its bands overlap so little that this average may be what gives it most of them, so they and the Sommerfeld coefficient are only rough.", "Through its 0 to 2 P and 2 to 6 Se, each Ba shares edges with 2 to 12 Ba, and corners with 6 to 16 Ba (Ba–Se/P–Ba 88 to 180°).", "The magnetic order is undecided, since a rougher run with opposed spins, which are slight within the atomic spheres, ended near or below parallel spins and wasn't followed up.", "It has no gap, as the valence and conduction bands overlap, by at least 0.13 eV."]}, "run_times": {"relaxation_and_ground_state": ["The learned potential PET-MAD, first guess at the structure, which DFT may not use (22 atoms): 13 s on 4 vCPUs (AMD EPYC).", "r²SCAN+rVV10 single point, 11 runs: from 18 s (22 atoms, 48 k-points, light settings) to 44 s (22 atoms, 48 k-points, spin-polarised, light settings) on 16 vCPUs (Intel Xeon), summing to 5.7 min.", "r²SCAN+rVV10 relaxation, 5 runs (22 atoms): from 37 s (24 k-points, spin-polarised, 5 steps) to 2.4 min (225 k-points, spin-polarised, 2 steps) on 16 vCPUs (Intel Xeon), summing to 7.2 min.", "r²SCAN+rVV10 single point with band energies, 3 runs (22 atoms, 225 k-points, spin-polarised): from 93 s (bands at 1 k-point) to 4.0 min (bands at 86 k-points) on 16 vCPUs (Intel Xeon), summing to 9.2 min.", "Together these used 5.9 vCPU-hours."]}}